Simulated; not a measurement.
{"formula": "NiMnO3", "space_group": "R-3", "property": "band gap", "method": {"name": "HSE06, without phonons or spin–orbit coupling", "program": "dft", "known_error": "In our tests on 44 magnetic insulators of 3d metals, HSE06 missed the measured gap, mostly an edge of absorption, by 0.7 eV on average, and was usually too wide."}, "notes": ["The least direct gap is taken within one spin.", "HSE06's band edges were sought on its k-mesh, at points where the ground state's bands lie at or near their edges, and where its own levels pointed to a narrower gap. So a place that symmetry doesn't fix is usually taken from those bands, and is only rough.", "Excitations within a partly filled d shell can absorb light far below this gap.", "Coordinates of k are in the reciprocal axes of the conventional cell.", "The remaining notes are on the crystal's structure and ground state.", "r²SCAN+U can choose the wrong magnetic order, or give one to a crystal that really has none."], "structure": {"cell": {"a": 4.908, "c": 13.619}, "sites": [["Ni", "6c", 0, 0, 0.1441], ["Mn", "6c", 0, 0, 0.3433], ["O", "18f", 0.019, 0.3147, 0.2555]], "relaxed_in": "r²SCAN+U (U = 2.4 eV on Ni and 1.7 eV on Mn)", "starting_structure": "a calculated one from the Materials Project"}, "values": {"band_gap_eV": 3.22, "gap_type": "indirect", "valence_top_at": "Γ", "conduction_bottom_at": "near k = (0.62, −0.38, 0.33)", "least_direct_gap_eV": 3.4, "least_direct_gap_at": "near k = (0.38, −0.29, 0.67)", "sizes_of_the_largest_moments_within_atomic_spheres_μB": {"Mn": 2.59, "Ni": 1.68}}, "measured": ["Measured on NiMnO3 (rhombohedral, R-3): band gap 2.2 eV (nanostructure, UV-visible absorption).", "Measured: ordered moment 2.2 μB (for Mn, neutron diffraction).", "Measured: ordered moment 1.8 μB (for Ni, neutron diffraction)."], "ground_state": {"method": "r²SCAN+U", "program": "dft", "energy_above_hull_meV_per_atom": 0, "band_gap_eV": 2.23, "magnetic_order": "ferrimagnetic"}, "notes_on_the_results": {"notes": ["Both edges belong to the majority spin."]}, "run_times": {"this_property": ["HSE06 single point with band energies (10 atoms, 81 k-points, bands at 6 k-points, spin-polarised): 62 s on 16 vCPUs (Intel Xeon)."]}}